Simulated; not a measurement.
{"formula": "Na2C2O4", "space_group": "P2_1/c", "property": "relaxed structure and formation energy", "method": {"name": "r²SCAN", "program": "dft", "known_error": "On oxides and halides in our tests, it missed measured formation enthalpies by 0.07 eV per atom and volumes by 1% on average. Its competing phases and elements may have used any of our builds. Put on one zero, their energies agreed within 0.13 meV per atom in nine of ten, but about one magnetic run in fifty ended in another state."}, "notes": ["A learned potential took the relaxation's first steps, and DFT finished it. No distortion of lower symmetry was looked for, except any that an order of spins or orbitals brings, so the crystal may be unstable against one.", "The hull is built from a list of measured and predicted phases of these elements, in the same method. Most of those were relaxed by a learned potential and then loosely by DFT, which in a few left the potential's cell as it was.", "A label such as O1 counts that element's sites, in the structure's order.", "The formation energy is relative to bcc Na, graphite and O₂ molecules.", "The gap in r²SCAN is typically 20 to 30% too narrow, by our tests."], "values": {"formation_energy_eV_per_atom": -1.649, "energy_above_hull_meV_per_atom": 22, "cohesive_energy_eV_per_atom": 5.24, "band_gap_eV": 3.86, "gap_is_direct": true, "least_direct_gap_eV": 3.86, "density_g_per_cm3": 2.39, "volume_Å3_per_atom": 11.64, "magnetic_order": "none", "dimensions_of_bonding": 3, "is_polar": false, "nearest_neighbours_Å": {"C–O": 1.25, "Na–O": 2.32}, "neighbours": {"Na": "6 O at 2.32 to 2.49 Å [NaO₆ octahedron, angles 70 to 111°; 1 more O at 3.17 Å]", "C": "2 O at 1.25 and 1.26 Å (126° apart) and 1 C at 1.58 Å", "O1": "1 C at 1.25 Å and 3 Na (1 at 2.32, 1 at 2.41 and 1 at 2.49 Å)", "O2": "1 C at 1.26 Å and 3 Na (1 at 2.34, 1 at 2.35 and 1 at 2.48 Å)"}, "shortest_distances_of_other_pairs_Å": {"Na–Na": 3.28}, "lowest_mixture_of_other_formulas": [{"formula": "Na2C2O5", "space_group": "P-1", "share_of_atoms": 0.562, "formation_energy_eV_per_atom": -1.72, "structure_is_from": "our own calculations"}, {"formula": "Na2CO3", "space_group": "C2/m", "share_of_atoms": 0.375, "formation_energy_eV_per_atom": -1.875, "structure_is_from": "the Materials Project"}, {"formula": "C", "share_of_atoms": 0.062}], "energy_above_that_mixture_meV_per_atom": 22}, "measured": ["Measured at 295 K: a = 3.484 Å, b = 5.259 Å, c = 10.428 Å and β = 93.10° (Personal communication to COD, 2017; COD 3500064). The relaxed volume is 2.4% smaller. In the measured cell, the relaxed fractional coordinates put every atom within 0.05 Å of its measured place.", "The measured enthalpy of formation is −1.714 eV per atom, at 298 K, by solution calorimetry, taken here to be of the form with space group P2_1/c (Brown and Taylor, Bureau of Mines Report of Investigations 7450, 1970).", "A measured enthalpy of formation is usually for about 298 K, and from the elements in their standard states. It includes zero-point motion and the heat that the compound and its elements take up from 0 K, which a calculated formation energy leaves out.", "Measured: formation enthalpy -1318 kJ/mol (298 K).", "Measured: formation enthalpy -1323 kJ/mol (powder, 298.15 K, solution calorimetry).", "Measured: volume 11.92 Å³/atom (295 K, diffraction)."], "structure": {"cell": {"a": 3.435, "b": 5.245, "c": 10.347, "beta": 92.44}, "sites": [["Na", "4e", 0.2005, 0.0565, 0.1439], ["C", "4e", 0.3851, 0.0429, 0.4361], ["O", "4e", 0.2752, 0.2292, 0.9301], ["O", "4e", 0.3276, 0.6224, 0.8496]], "relaxed_in": "r²SCAN", "before_relaxation": {"source": "a measured one from the Crystallography Open Database", "space_group": "P2_1/c", "cell": {"a": 3.484, "b": 5.259, "c": 10.428, "beta": 93.1}, "sites": [["Na", "4e", 0.1956, 0.0586, 0.1458], ["C", "4e", 0.385, 0.0403, 0.4364], ["O", "4e", 0.271, 0.2339, 0.9313], ["O", "4e", 0.3405, 0.6194, 0.8484]]}}, "notes_on_the_results": {"notes": ["Through its 6 O, Na shares edges with 4 Na, and corners with 4 Na (Na–O–Na 101 to 115°). That count leaves out C.", "Learned potentials relaxed some other structures of this formula and put them higher, and DFT didn't calculate them, so one may still be lower. The nearest are in space groups Pbam and C2/c, and are estimated to lie about 40 and 420 meV per atom higher.", "The relaxed crystal is itself among the listed phases, one from the Materials Project, and the Materials Project or the COD lists a sample in its space group.", "No moments survive from a start with parallel spins.", "The band gap is direct, at the zone-boundary point k = (0.5, 0, 0). The valence bands are as high at the zone-boundary point k = (0.5, 0.5, −0.5), to within 0.01 eV. Here k is in the reciprocal axes of the conventional cell."]}, "run_times": {"relaxation_and_ground_state": ["r²SCAN single point (16 atoms, 56 k-points, spin-polarised): 14 s on 4 vCPUs (AMD EPYC).", "r²SCAN single point (16 atoms, 216 k-points): 10 s on 16 vCPUs (AMD EPYC).", "r²SCAN relaxation (16 atoms, 56 k-points, 6 steps): 5 s on 16 vCPUs (AMD EPYC).", "r²SCAN single point with band energies (16 atoms, 56 k-points, bands at 121 k-points): 7 s on 16 vCPUs (AMD EPYC).", "r²SCAN single point with band energies, 2 runs (16 atoms, 56 k-points): 9 s (bands at 20 k-points) and 10 s (bands at 46 k-points) on 4 vCPUs (AMD EPYC).", "Together these used 8.1 vCPU-minutes."]}}